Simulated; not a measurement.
{"formula": "ScMn3Si2", "space_group": "P6/mmm", "property": "orbital make-up of the electronic states", "method": {"name": "r²SCAN, with Löwdin's projections of the states", "program": "our DFT code", "known_error": "In our tests on 61 crystals, our DFT code and VASP agreed within 0.05 eV on a centre and 1 point on a share nine times in ten, but another choice of orbitals often changes a share by 10 to 60% of itself, and typically moves a centre by 0.1 eV, or by 0.3 for an early metal's d and 0.7 for a metal's p."}, "notes": ["Our DFT code projects the states on free atoms' orbitals, made orthogonal by Löwdin's method, and our own script averages over energy, so counts and shares are approximate.", "A shell's centre is the mean energy of the middle 80% of its filled states, over all its element's atoms, and its marks are the means around their 10% and 90% points. Its count includes its share of the bonds, so a formally empty shell has one too.", "Energies are from the Fermi level, and states are counted down to −12 eV, or −17 for Sc 3d and Si 3p. A shell may have gaps between its marks, so its centre is a mean and needn't be a level. Weight in a distant band can pull a mark far out, and the centre too.", "Densities of states are of both spins, and are converged to about 5%, except beside narrow peaks and in dips. Those at the Fermi level are averaged over about 0.1 eV, so beside a steep edge they take in its tail.", "The rest of the states lies in shells that aren't named, such as most elements' outer s, or in no orbital, as between the atoms. Most metals' empty p shells aren't projected on, so their neighbours' counts and shares take in part of that weight.", "The d shell of Sc is wide enough to take in part of the neighbours' states, so its weight in the filled states and at the Fermi level can be too high.", "The remaining notes are on the crystal's structure and ground state.", "r²SCAN can give a metal moments that are too large, or that the real one lacks, and can choose the wrong order."], "caution": "The crystal's structure or ground state is in some doubt; see the notes after the results.", "structure": {"cell": {"a": 5.167, "c": 3.818}, "sites": [["Sc", "1a", 0, 0, 0], ["Mn", "3g", 0.5, 0, 0.5], ["Si", "2c", "1/3", "2/3", 0]], "relaxed_in": "r²SCAN", "starting_structure": "a calculated one from the Alexandria database"}, "values": {"filled_shells": {"Sc 3d": {"electrons_per_atom": 1.9, "centre_eV": -1.84, "lower_mark_eV": -5.8, "upper_mark_eV": -0.3}, "Mn 3d": {"electrons_per_atom": 5.8, "centre_eV": -2.72, "lower_mark_eV": -4.7, "upper_mark_eV": -0.8}, "Si 3p": {"electrons_per_atom": 3.2, "centre_eV": -3.87, "lower_mark_eV": -6.8, "upper_mark_eV": -1.2}}, "states_at_the_fermi_level_per_eV_per_atom": 0.43, "mean_states_per_eV_per_atom_in_ranges_from_the_fermi_level": {"−1.5 to 0 eV": 0.71, "−0.3 to 0 eV": 0.49, "0 to 0.3 eV": 0.44, "0 to 1.5 eV": 0.83}, "shares_at_the_fermi_level_percent": {"Mn 3d": 62, "Sc 3d": 19, "Si 3p": 10, "the rest": 9}, "states_at_the_fermi_level_per_eV_per_atom_of_its_element": {"Sc 3d": 0.5, "Mn 3d": 0.53, "Si 3p": 0.13}}, "ground_state": {"method": "r²SCAN", "program": "our DFT code", "energy_above_hull_meV_per_atom": 89, "magnetic_order": "antiferromagnetic"}, "notes_on_the_results": {"notes": ["Within 1.5 eV of the Fermi level the density of states, per eV and atom and averaged over about 0.1 eV, is highest (1.18) at +1.05 eV. Within 1.5 eV of the Fermi level it is lowest (0.42) at +0.10 eV.", "The remaining notes are on the crystal's structure and ground state.", "A non-collinear magnetic order, of which none was calculated, is likely to be lower.", "In its magnetic order, a distortion strains the crystal by up to 0.8% and shifts atoms by up to 0.08 Å, which is averaged out in the structure that is given."]}, "run_times": {"this_property": ["Our DFT code, r²SCAN single point with density of states (12 atoms, 252 k-points, 1,768-point k-mesh for the density of states, spin-polarised): 55 s on 16 vCPUs (AMD EPYC)."]}}